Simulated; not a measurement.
{"formula": "AgCdCl4", "space_group": "P2_1/c", "property": "effective masses", "method": {"name": "r²SCAN+rVV10 without spin–orbit coupling or phonons, as the bare bands' conductivity masses, averaged over each edge's carriers at 300 K", "program": "The DFT code and BoltzTraP2 26.3.1"}, "notes": ["The layers lie in the ab plane.", "A carrier's mass is the harmonic mean over directions.", "The distance to the next band is the least at one k-point, among the states within 0.1 eV of the edge.", "The moments are held in their order, which a real crystal may have lost at 300 K. Another order, even of nearly the same energy, can halve or double a heavy mass.", "The remaining notes are on the crystal's structure and ground state.", "Without a U, the gap in r²SCAN+rVV10 of a compound with moments on an open d shell can be several times too narrow.", "r²SCAN+rVV10 can choose the wrong magnetic order, or give one to a crystal that really has none."], "caution": "Some of these results are doubtful; see the notes after them.", "values": {"electron_mass_mₑ": 11, "electron_masses_by_direction_mₑ": {"at 21° from the normal to the bc plane": 7.0, "along b": 14, "at 2° from [10−1]": 19}, "electron_mass_within_layers_mₑ": 12, "electron_density_of_states_mass_mₑ": 10, "effective_density_of_conduction_states_at_300_K_per_cm3": 8.2e+20, "distance_to_the_next_conduction_band_of_its_spin_eV": 0.0, "hole_mass_mₑ": 7.2, "hole_masses_by_direction_mₑ": {"normal to the bc plane": 5.0, "along c": 6.4, "along b": 18}, "hole_mass_within_layers_mₑ": 8.1, "hole_density_of_states_mass_mₑ": 6.7, "effective_density_of_valence_states_at_300_K_per_cm3": 4.4e+20, "distance_to_the_next_valence_band_of_its_spin_eV": 0.0}, "structure": {"cell": {"a": 6.466, "b": 3.884, "c": 12.987, "beta": 118.08}, "sites": [["Ag", "2a", 0, 0, 0], ["Cd", "2d", 0.5, 0, 0.5], ["Cl", "4e", 0.2028, 0.0036, 0.8773], ["Cl", "4e", 0.2954, 0.5803, 0.1285]], "relaxed_in": "r²SCAN+rVV10", "starting_structure": "a calculated one from the Alexandria database"}, "ground_state": {"method": "r²SCAN+rVV10", "program": "dft", "energy_above_hull_meV_per_atom": 17, "magnetic_order": "antiferromagnetic"}, "notes_on_the_results": {"notes": ["The gap of these bands, 0.57 eV, is well under HSE06's, 1.53, so their edges may be other states than the real ones, or have other shapes.", "The magnetic cell is twice as large as the crystal's primitive cell. That folds the bands, so the next band can be the same one, brought from another wavevector."], "on_the_method": {"known_error": "We have no test on magnets or on bands as narrow as its electrons' and holes', whose masses depend strongly on the functional, and whose real carriers often hop as small polarons."}}, "run_times": {"this_property": ["r²SCAN+rVV10 single point with band energies, 6 runs (24 atoms, 84 k-points, spin-polarised): from 17 s (bands at 1 k-point) to 2.0 min (bands at 320 k-points) on 16 vCPUs (AMD EPYC), summing to 6.2 min.", "BoltzTraP2, band interpolation and Boltzmann transport (24 atoms, 12 bands, 297 irreducible k-points): 5 s on 4 vCPUs (AMD EPYC).", "Together these used 99 vCPU-minutes."]}}